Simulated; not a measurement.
{"formula": "Ti4Te5S", "space_group": "C2/m", "property": "band gap", "method": {"name": "HSE06, without phonons or spin–orbit coupling, but for the values that name the coupling", "program": "dft", "known_error": "In our tests HSE06 closed several narrow gaps, of up to 0.3 eV, and an optical one of 0.75 eV. A zero can also be false where the real crystal has a lower symmetry."}, "notes": ["The calculation keeps the crystal's symmetry, so it could miss a gap that needs orbitals or charges to order, or atoms to pair."], "values": {"band_gap_eV": 0.0, "band_gap_with_spin_orbit_eV": 0.0}, "structure": {"cell": {"a": 16.9, "b": 3.699, "c": 7.718, "beta": 102.48}, "sites": [["Ti", "4i", 0.142, 0, 0.5723], ["Ti", "4i", 0.4982, 0, 0.7089], ["Te", "2a", 0, 0, 0], ["Te", "4i", 0.3284, 0, 0.6709], ["Te", "4i", 0.3375, 0, 0.1611], ["S", "2c", 0, 0, 0.5]], "relaxed_in": "r²SCAN", "starting_structure": "a calculated one from the Alexandria database"}, "ground_state": {"method": "r²SCAN", "program": "dft", "energy_above_hull_meV_per_atom": 78, "band_gap_eV": 0.0, "band_gap_with_spin_orbit_eV": 0.0, "magnetic_order": "none"}, "notes_on_the_results": {"notes": ["When HSE06 is made self-consistent with spin–orbit coupling, there is still no gap."]}, "run_times": {"this_property": ["HSE06 single point with band energies (10 atoms, 80 k-points, bands at 8 k-points): 40 s on 16 vCPUs (AMD EPYC).", "HSE06 single point (10 atoms, 80 k-points): 29 s on 16 vCPUs (AMD EPYC).", "r²SCAN+SOC single point with band energies (10 atoms, 135 k-points, with a search for the band edges over many further k-points): 27 s on 16 vCPUs (AMD EPYC).", "HSE06+SOC single point with band energies (10 atoms, 80 k-points, bands at 5 k-points): 3.1 min on 32 vCPUs (AMD EPYC).", "Together these used 2.1 vCPU-hours."]}}